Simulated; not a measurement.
{"formula": "BiSc(BO3)2", "space_group": "R-3", "property": "point defect", "of": {"defect": "Sn on Bi's site"}, "method": {"name": "r²SCAN supercell at one k-point, searched from several starting structures in PBEsol, relaxed in VASP, given its energies by single points in our DFT code, corrected for its size, and set against HSE06's band edges", "program": "VASP 6.6.1 for the supercells' structures, with our DFT code for their energies, our DFT code for the band edges and the permittivity, and pydefect 0.10.1 for the correction", "known_error": "Twenty donors' levels were 0.15 eV from measured ones on average, but the seven deeper than 0.1 eV were 0.4 off and the worst 1.4; formation energies were 0.5 eV off for Schottky and Frenkel pairs, nearly all in halides, and a like calculation of neutral oxygen vacancies was 0.8 eV off. All those tests but the oxygen vacancies' had VASP's energies for the supercells, and not our DFT code's. The cells weren't relaxed again in our DFT code, which would usually change the energies only slightly. A capture's relaxation and emission peak are more sensitive to that."}, "notes": ["Charges from +1 to −1 were calculated, in a supercell of 80 atoms whose images lie 9.9 Å apart. There, at one mean-value k-point, away from Γ, VASP relaxed nine defect structures with PBEsol, and then, with r²SCAN, the best at each charge that the defect held. A relaxation stops, often at its first step in the second functional, once it is predicted to gain under 4 meV more in the first or 8 meV in the second, and that gain is counted. One that runs out of steps may have up to 50 meV left. The size correction (after Kumagai and Oba) uses a static permittivity of 19 to 22 by axis.", "Only the nearest neighbours are listed, so longer bonds may be left out. In such a compound of Bi, HSE06's gap may be too wide as well as too narrow, and the levels' depths err with it. The edges' error also passes into the formation energies of charged states, and of those with a shallow or localised carrier.", "The remaining notes are on the crystal's structure and ground state.", "With spin–orbit coupling a gap in r²SCAN is usually too narrow, so it needn't be nearer the real one than the gap without."], "structure": {"cell": {"a": 4.949, "c": 16.133}, "sites": [["Bi", "3a", 0, 0, 0], ["Sc", "3b", 0, 0, 0.5], ["B", "6c", 0, 0, 0.2438], ["O", "18f", 0.0341, 0.2937, 0.2448]], "relaxed_in": "r²SCAN", "starting_structure": "a calculated one, made by putting other elements into a structure from the Materials Project or the Crystallography Open Database and relaxing it with the learned potential PET-OMat"}, "values": {"host_band_gap_eV": 5.13, "stable_charges": [1, -1], "transition_levels": [{"charges": "+1/-1", "above_valence_band_eV": 2.69, "below_conduction_band_eV": 2.44}], "formation_energy_with_fermi_level_at_valence_band_top_eV": {"+1": -1.3, "0": 1.76, "-1": 4.09}, "formation_energy_with_fermi_level_in_mid_gap_eV": 1.26, "growth_for_these_energies": {"favours_the_defect": "most", "chemical_potentials_from_elements_at_0_K_eV": {"Sn": -1.07, "Bi": 0.0}, "in_equilibrium_with": ["elemental Bi", "solid Bi₃B₅O₁₂ from the Materials Project", "solid ScBO₃ from the Materials Project", "solid SnO₂ from the Materials Project"]}, "capture_of_a_carrier": {"charge_before": 0, "captures": "electron", "zero_phonon_line_eV": 2.81, "relaxation_energy_eV": 1.31, "mean_phonon_energy_meV": 67, "huang_rhys_factor": 19.5, "classical_barrier_to_nonradiative_capture_eV": 0.42, "emission_peak_if_radiative_eV": 1.49, "emission_width_at_300_K_eV": 0.75}}, "ground_state": {"method": "r²SCAN", "program": "our DFT code", "energy_above_hull_meV_per_atom": 0, "magnetic_order": "none"}, "notes_on_the_results": {"notes": ["Aligned by the mean electrostatic potential, HSE06's valence-band top lies 0.59 eV below r²SCAN's, and its conduction-band bottom 0.35 eV above r²SCAN's, whose gap is 4.18 eV with the supercell's settings. These values leave out spin–orbit coupling, which narrows the ground state's gap by 0.79 eV. Unless it is said below, a deep level stays put while those edges move, so its depth changes by that edge's shift.", "The formation energies and levels are from single points in our DFT code with r²SCAN, at the same k-point, on the structures that VASP relaxed: the perfect cell's and the defect's at charges of +1, 0 and −1. The elements' energies are our DFT code's too, as the chemical potentials are. The structures, the spins, the orbitals that decide which states count and the relaxation that follows a capture are VASP's. So are r²SCAN's own gap and band edges above, and the energy by which the perfect crystal traps a carrier, which therefore compares only roughly with the energies here.", "The level (+1/−1) takes more than one electron at once (negative U), and there the charge 0 lies 0.37 eV higher.", "At a charge of −1, it has 6 O at 2.48 Å, where Bi had 6 O at 2.40 Å. At a charge of +1, it has 6 O at 2.14 Å, where Bi had 6 O at 2.40 Å.", "At a charge of 0 the defect can capture an electron from the conduction-band bottom, which frees 2.81 eV. The atoms then move, by 2.1 amu^½ Å in mass-weighted distance, and give 1.31 eV to phonons, so the emission peaks at 1.49 eV. Of that relaxation, 0.36 eV is the correction for the cell's size, mostly for the ions' polarisation beyond it. The motion and its forces are only those within the cell. By the forces that set off that motion, the phonons' mean energy is 67 meV, and so the Huang–Rhys factor is 20. That makes the band 0.70 eV wide at half its height in the cold, and 0.75 eV at 300 K. The two states' parabolas cross 0.42 eV up, which is the classical barrier to capture without light. Any error in HSE06's gap passes into these energies. This capture is at the level (0/−1), 2.32 eV above the valence-band top and 2.81 eV below the conduction-band bottom. That isn't among the levels above, since the state at a charge of 0 misses being stable by 0.37 eV where it comes nearest. In that state, with one unpaired electron and 41% of the atoms' spin on one Sn, it has 6 O at 2.32 Å, where Bi had 6 O at 2.40 Å. Stiff modes rule the phonons' mean energy, so the Huang–Rhys factor is a lower bound. The electron is taken from its band's edge, though by this method it first traps itself in this crystal, by 0.74 eV, which would lower the zero-phonon line by as much. In our tests in GaN, this method's emission peaks were 0.15 to 0.9 eV too low.", "O₂ is taken as no richer than at 1000 K and 1 bar, and all else is at 0 K. With the Fermi level less than 1.30 eV above the valence-band top, or less than 1.04 eV below the conduction-band bottom, its energy is below zero, so it would form until it had pushed the Fermi level back.", "The remaining notes are on the crystal's structure and ground state.", "Without spin–orbit coupling, a wide gap in r²SCAN of an oxide of Bi is typically within about 10% of the measured edge of absorption."]}, "run_times": {"this_property": ["Our DFT code, r²SCAN single point, 5 runs: from 6 s (10 atoms, 98 k-points) to 89 s (80 atoms, 1 k-point, spin-polarised) on 4 vCPUs, summing to 3.8 min.", "Our DFT code, HSE06 single point with band energies (10 atoms, 4×4×4 k-mesh, bands at 2 k-points): 20 s on 16 vCPUs (AMD EPYC).", "Our DFT code, r²SCAN single point with band energies (10 atoms, 196 k-points, bands at 4 k-points): 7 s on 4 vCPUs (AMD EPYC).", "Our DFT code, r²SCAN DFPT Γ-point phonons, permittivity and Born charges with their ground state (10 atoms, 98 k-points, further k-points of its own for the field's response): 19 s on 16 vCPUs (AMD EPYC).", "pydefect, finite-size charge corrections, 10 runs: 2 to 3 s each on 4 vCPUs, summing to 24 s.", "Its runs, timed or not, include those on the perfect crystal, and any on an element, but not those behind its hull of competing phases."]}}